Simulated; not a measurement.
{"formula": "SrCu3As2", "space_group": "C2/m", "property": "plasma frequency and Fermi velocity", "method": {"name": "r²SCAN", "program": "The DFT code and BoltzTraP2 26.3.1", "known_error": "In our tests on 28 metals, its plasma frequencies missed the measured ones by 13% in the median and were mostly too high, most of all in the magnets Fe and FeSn, at 1.7 and 2.6 times the measured."}, "notes": ["BoltzTraP2 interpolated the bands from 282 irreducible k-points. The sums over the Fermi surface are at 300 K, without spin–orbit coupling. The plasma frequency is Drude's, unscreened. All electrons are taken to have one mean free path λ, which isn't calculated. Correlations that make electrons heavier are left out."], "values": {"plasma_frequency_eV": 3.16, "rms_fermi_velocity_1e5_m_per_s": 4.99, "resistivity_times_mean_free_path_1e-16_ohm_m2": 26.0, "lowest_plasma_frequency_eV": 2.0, "highest_plasma_frequency_eV": 3.95, "resistivity_times_mean_free_path_along_best_axis_1e-16_ohm_m2": 17.4, "resistivity_times_mean_free_path_along_worst_axis_1e-16_ohm_m2": 56.5}, "structure": {"cell": {"a": 15.437, "b": 4.049, "c": 7.522, "beta": 114.1}, "sites": [["Sr", "4i", 0.143, 0, 0.0608], ["Cu", "4i", 0.0481, 0, 0.3973], ["Cu", "4i", 0.3093, 0, 0.5458], ["Cu", "4i", 0.4109, 0, 0.3619], ["As", "4i", 0.1955, 0, 0.69], ["As", "4i", 0.4782, 0, 0.7909]], "relaxed_in": "r²SCAN", "starting_structure": "a calculated one from the Alexandria database"}, "ground_state": {"method": "r²SCAN", "program": "dft", "energy_above_hull_meV_per_atom": 5, "magnetic_order": "none"}, "notes_on_the_results": {"notes": ["The plasma frequency is 3.95 eV along b, 3.21 at 3° from c and 2.00 at 3° from the normal to the bc plane, with a root mean square of 3.16. On their own k-mesh, these sums have 0.27 states per eV and atom at the Fermi level.", "The resistivity times λ is 17.4 × 10⁻¹⁶ Ω m² along b, 25.0 at 4° from c and 56.5 at 4° from the normal to the bc plane, with a harmonic mean of 26.0."]}, "run_times": {"this_property": ["r²SCAN single point with band energies, 3 runs (12 atoms, 240 k-points): from 17 s (bands at 112 k-points) to 33 s (bands at 320 k-points) on 16 vCPUs (AMD EPYC), summing to 67 s.", "BoltzTraP2, band interpolation and Boltzmann transport, 2 runs (12 atoms, 4 bands): 2 s (112 irreducible k-points) and 3 s (282 irreducible k-points) on 4 vCPUs (Intel Xeon).", "Together these used 18 vCPU-minutes."]}}